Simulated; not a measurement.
{"material": "monolayer ZrS₃ on Cd(0001)", "family": "contacts to monolayer semiconductors", "design": {"channel": "ZrS3", "contact": "Cd", "face": null}, "system": "monolayer ZrS₃ on Cd(0001)", "channel": "ZrS₃", "contact": "Cd", "contact_structure": "hcp", "contact_face": "(0001)", "method": "One unstrained sheet on a slab of the contact, relaxed in r²SCAN+rVV10 by our DFT code, with 0.1 eV of Gaussian smearing, from a structure that the learned potential PET-MAD had chosen and relaxed. The free sheet's HSE06 band edges, with spin–orbit shifts from r²SCAN in VASP, are placed by the electrostatic potential at the sheet's innermost atoms. The values are the cells' weighted mean.", "check_against_measurements": {"summary": "Against published spectra of 18 monolayers on clean conductors (such as those of Bruix et al.), hole barriers were 0.20 eV off (root mean square, and 0.64 at worst), and the change from one channel to another 0.13 eV off, while three monolayer transistors' electron barriers (Xing et al. and Liu et al.) were 0.16 to 0.63 eV under the calculated ones. The change from one contact to another is much less sure: in those spectra it was 0.23 eV off, no better than predicting no change (0.20), and in devices, mostly of thicker flakes that were calculated as one sheet, it was 0.34 eV off against 0.42, a gain that rests on one laboratory's series, with only 5 of 14 large calculated changes measured at half their size or more. One more measured contact gave no result, as its relaxation didn't settle. A later comparison, with one spectrum each of MoSSe, WSSe, PtTe₂, phosphorene, arsenene and PbI₂ (such as that of Sakano et al.), was worse: their hole barriers were 0.38 eV off (0.73 for phosphorene), and a change of channel 0.41 eV, against 0.73 for predicting none. Beyond those, only the dichalcogenides of Mo and W, PtSe₂, InSe and GaSe were compared. The other properties, the metallic compounds and most of the other contacts weren't.", "properties": {"electron barrier": {"bar": "missed, with an error of 0.23 eV in a change of contact in spectra, against 0.20 for predicting no change, though it met the bar in devices and, over all the spectra, for a change of channel", "least_change_taken_as_resolved": "0.45 eV"}, "hole barrier": {"bar": "missed, with an error of 0.23 eV in a change of contact in spectra, against 0.20 for predicting no change, though it met the bar in devices and, over all the spectra, for a change of channel", "least_change_taken_as_resolved": "0.45 eV"}}, "failed": {"a barrier's change between two contacts, against spectra": "an error in a change of 0.23 eV, against a bar of 0.40 and 0.20 for predicting no change, though it beat that against devices"}}, "limits": "This is an ideal, clean and static contact to an undoped sheet, unlike a metal that is evaporated straight onto one. The free sheet's edges are moved rigidly, which leaves out the contact's screening of the gap and the mixing of their states. Barriers read from transistors can be far lower. Only pure Fe, Co and Ni have spin, and no charge density wave is looked for, though a contact's free top layer can relax into one. The sheet can shift one thin slab's work function by up to about 0.3 eV.", "definitions": "The electron barrier is the sheet's conduction edge less the Fermi level, and the hole barrier the Fermi level less its valence edge. The spacing is between the two facing planes of atoms. The work of separation parts the two without letting either relax.", "free_sheet": {"structure": "ZrSe₃ type", "lattice_A": [3.635, 5.155], "ionisation_energy_eV": 6.634, "electron_affinity_eV": 4.61}, "values": {"electron_barrier_eV": 0.041, "hole_barrier_eV": 1.983, "work_function_of_slab_underside_eV": 3.886, "vacuum_level_change_on_adding_sheet_eV": 0.819, "rigid_work_of_separation_J_per_m2": 0.484, "spacing_between_outer_planes_A": 3.167}, "cells": [{"contact_thickness": "4 planes", "contact_strains": [0.0098, -0.0134], "area_A2": 74.94, "weight": 0.5, "values": {"electron_barrier_eV": 0.047, "hole_barrier_eV": 1.976, "work_function_of_slab_underside_eV": 3.912, "vacuum_level_change_on_adding_sheet_eV": 0.809, "rigid_work_of_separation_J_per_m2": 0.469, "spacing_between_outer_planes_A": 3.187}, "largest_force_eV_per_A": 0.01, "structure_from_learned_potential": {"cell_A": [[0.0, 5.155, 0.0], [-14.539, 0.0, 0.0], [0.0, 0.0, 31.925]], "symbols": ["Zr", "Zr", "S", "S", "S", "S", "S", "S", "Zr", "Zr", "S", "S", "S", "S", "S", "S", "Zr", "Zr", "S", "S", "S", "S", "S", "S", "Zr", "Zr", "S", "S", "S", "S", "S", "S", "Cd", "Cd", "Cd", "Cd", "Cd", "Cd", "Cd", "Cd", "Cd", "Cd", "Cd", "Cd", "Cd", "Cd", "Cd", "Cd", "Cd", "Cd", "Cd", "Cd", "Cd", "Cd", "Cd", "Cd", "Cd", "Cd", "Cd", "Cd", "Cd", "Cd", "Cd", "Cd", "Cd", "Cd", "Cd", "Cd", "Cd", "Cd", "Cd", "Cd"], "positions_A": [[-12.712, 1.244, 23.365], [-10.898, 3.824, 20.595], [-12.723, 2.802, 18.958], [-10.899, 2.285, 24.918], [-12.709, 4.873, 18.999], [-10.894, 5.367, 24.924], [-12.712, 3.82, 22.427], [-10.894, 6.401, 21.476], [-9.078, 1.249, 23.367], [-7.262, 3.819, 20.597], [-9.085, 2.774, 18.996], [-7.262, 2.288, 24.919], [-9.072, 4.845, 18.965], [-7.261, 5.371, 24.925], [-9.078, 3.827, 22.429], [-7.26, 6.399, 21.478], [-5.443, 1.249, 23.367], [-3.628, 3.825, 20.596], [-5.434, 2.776, 18.995], [-3.625, 2.284, 24.919], [-5.461, 4.846, 18.966], [-3.627, 5.367, 24.924], [-5.442, 3.827, 22.43], [-3.626, 6.401, 21.476], [-1.808, 1.244, 23.366], [0.007, 3.831, 20.593], [-1.797, 2.804, 18.957], [0.008, 2.281, 24.919], [-1.824, 4.874, 19.0], [0.009, 5.364, 24.923], [-1.808, 3.82, 22.428], [0.009, 6.403, 21.476], [-1.443, 2.569, 15.998], [0.007, -0.002, 15.612], [-4.35, 2.578, 15.692], [-2.905, 0.002, 15.695], [-7.262, 2.588, 15.621], [-5.812, 0.009, 15.997], [-10.173, 2.58, 15.679], [-8.713, 0.01, 16.009], [-13.08, 2.571, 15.986], [-11.618, 0.004, 15.703], [-1.454, 0.859, 12.81], [0.0, 3.436, 12.81], [-4.362, 0.859, 12.81], [-2.908, 3.436, 12.81], [-7.269, 0.859, 12.81], [-5.815, 3.436, 12.81], [-10.177, 0.859, 12.81], [-8.723, 3.436, 12.81], [-13.085, 0.859, 12.81], [-11.631, 3.436, 12.81], [-1.454, 2.577, 9.919], [0.0, 0.0, 9.919], [-4.362, 2.577, 9.919], [-2.908, 0.0, 9.919], [-7.269, 2.577, 9.919], [-5.815, 0.0, 9.919], [-10.177, 2.577, 9.919], [-8.723, 0.0, 9.919], [-13.085, 2.577, 9.919], [-11.631, 0.0, 9.919], [-1.454, 0.859, 7.0], [0.0, 3.436, 7.0], [-4.362, 0.859, 7.0], [-2.908, 3.436, 7.0], [-7.269, 0.859, 7.0], [-5.815, 3.436, 7.0], [-10.177, 0.859, 7.0], [-8.723, 3.436, 7.0], [-13.085, 0.859, 7.0], [-11.631, 3.436, 7.0]]}, "structure_after_dft": {"cell_A": [[0.0, 5.155, 0.0], [-14.539, 0.0, 0.0], [0.0, 0.0, 31.925]], "symbols": ["Zr", "Zr", "S", "S", "S", "S", "S", "S", "Zr", "Zr", "S", "S", "S", "S", "S", "S", "Zr", "Zr", "S", "S", "S", "S", "S", "S", "Zr", "Zr", "S", "S", "S", "S", "S", "S", "Cd", "Cd", "Cd", "Cd", "Cd", "Cd", "Cd", "Cd", "Cd", "Cd", "Cd", "Cd", "Cd", "Cd", "Cd", "Cd", "Cd", "Cd", "Cd", "Cd", "Cd", "Cd", "Cd", "Cd", "Cd", "Cd", "Cd", "Cd", "Cd", "Cd", "Cd", "Cd", "Cd", "Cd", "Cd", "Cd", "Cd", "Cd", "Cd", "Cd"], "positions_A": [[-12.709, 1.246, 23.238], [-10.892, 3.823, 20.488], [-12.723, 2.8, 18.876], [-10.892, 2.281, 24.807], [-12.694, 4.871, 18.893], [-10.892, 5.365, 24.806], [-12.709, 3.823, 22.343], [-10.892, 6.401, 21.359], [-9.074, 1.246, 23.239], [-7.257, 3.811, 20.488], [-9.088, 2.777, 18.893], [-7.257, 2.282, 24.805], [-9.06, 4.847, 18.877], [-7.257, 5.366, 24.808], [-9.074, 3.824, 22.343], [-7.257, 6.395, 21.36], [-5.44, 1.246, 23.239], [-3.622, 3.824, 20.489], [-5.425, 2.777, 18.893], [-3.622, 2.281, 24.807], [-5.454, 4.848, 18.877], [-3.622, 5.365, 24.806], [-5.44, 3.824, 22.343], [-3.622, 6.401, 21.36], [-1.805, 1.246, 23.238], [0.012, 3.836, 20.487], [-1.792, 2.801, 18.876], [0.012, 2.28, 24.808], [-1.819, 4.872, 18.894], [0.012, 5.364, 24.805], [-1.805, 3.823, 22.343], [0.012, 6.407, 21.359], [-1.452, 2.562, 15.775], [-0.0, -0.01, 15.617], [-4.359, 2.571, 15.661], [-2.912, -0.007, 15.66], [-7.269, 2.577, 15.605], [-5.818, 0.001, 15.786], [-10.179, 2.571, 15.659], [-8.72, 0.002, 15.784], [-13.087, 2.563, 15.77], [-11.627, -0.006, 15.667], [-1.454, 0.859, 12.852], [0.0, 3.436, 12.852], [-4.362, 0.859, 12.852], [-2.908, 3.436, 12.852], [-7.269, 0.859, 12.852], [-5.815, 3.436, 12.852], [-10.177, 0.859, 12.852], [-8.723, 3.436, 12.852], [-13.085, 0.859, 12.852], [-11.631, 3.436, 12.852], [-1.454, 2.577, 10.067], [0.0, 0.0, 10.067], [-4.362, 2.577, 10.067], [-2.908, 0.0, 10.067], [-7.269, 2.577, 10.067], [-5.815, 0.0, 10.067], [-10.177, 2.577, 10.067], [-8.723, 0.0, 10.067], [-13.085, 2.577, 10.067], [-11.631, 0.0, 10.067], [-1.454, 0.859, 7.27], [0.0, 3.436, 7.27], [-4.362, 0.859, 7.27], [-2.908, 3.436, 7.27], [-7.269, 0.859, 7.27], [-5.815, 3.436, 7.27], [-10.177, 0.859, 7.27], [-8.723, 3.436, 7.27], [-13.085, 0.859, 7.27], [-11.631, 3.436, 7.27]]}}, {"contact_thickness": "5 planes", "contact_strains": [0.0098, -0.0134], "area_A2": 74.94, "weight": 0.5, "values": {"electron_barrier_eV": 0.034, "hole_barrier_eV": 1.99, "work_function_of_slab_underside_eV": 3.86, "vacuum_level_change_on_adding_sheet_eV": 0.829, "rigid_work_of_separation_J_per_m2": 0.498, "spacing_between_outer_planes_A": 3.148}, "largest_force_eV_per_A": 0.006, "structure_from_learned_potential": {"cell_A": [[0.0, 5.155, 0.0], [-14.539, 0.0, 0.0], [0.0, 0.0, 34.818]], "symbols": ["Zr", "Zr", "S", "S", "S", "S", "S", "S", "Zr", "Zr", "S", "S", "S", "S", "S", "S", "Zr", "Zr", "S", "S", "S", "S", "S", "S", "Zr", "Zr", "S", "S", "S", "S", "S", "S", "Cd", "Cd", "Cd", "Cd", "Cd", "Cd", "Cd", "Cd", "Cd", "Cd", "Cd", "Cd", "Cd", "Cd", "Cd", "Cd", "Cd", "Cd", "Cd", "Cd", "Cd", "Cd", "Cd", "Cd", "Cd", "Cd", "Cd", "Cd", "Cd", "Cd", "Cd", "Cd", "Cd", "Cd", "Cd", "Cd", "Cd", "Cd", "Cd", "Cd", "Cd", "Cd", "Cd", "Cd", "Cd", "Cd", "Cd", "Cd", "Cd", "Cd"], "positions_A": [[-13.465, 3.841, 26.262], [-11.649, 6.413, 23.489], [-13.473, 5.369, 21.888], [-11.649, 4.877, 27.816], [-13.458, 7.44, 21.858], [-11.648, 7.96, 27.818], [-13.464, 6.42, 25.323], [-11.647, 8.992, 24.371], [-9.83, 3.841, 26.262], [-8.015, 6.418, 23.491], [-9.82, 5.37, 21.888], [-8.013, 4.874, 27.816], [-9.846, 7.44, 21.859], [-8.015, 7.957, 27.816], [-9.83, 6.42, 25.323], [-8.012, 8.994, 24.372], [-6.195, 3.837, 26.262], [-4.379, 6.424, 23.49], [-6.182, 5.395, 21.854], [-4.38, 4.871, 27.818], [-6.211, 7.466, 21.894], [-4.378, 7.954, 27.816], [-6.195, 6.413, 25.324], [-4.378, 8.996, 24.372], [-2.56, 3.837, 26.262], [-0.745, 6.419, 23.491], [-2.571, 5.395, 21.854], [-0.746, 4.874, 27.816], [-2.557, 7.466, 21.894], [-0.742, 7.957, 27.817], [-2.56, 6.413, 25.323], [-0.743, 8.994, 24.372], [-1.445, 2.586, 18.596], [-0.001, 0.008, 18.594], [-4.358, 2.583, 18.518], [-2.907, -0.001, 18.902], [-7.271, 2.586, 18.598], [-5.808, -0.001, 18.905], [-10.177, 2.594, 18.895], [-8.714, 0.008, 18.597], [-13.077, 2.594, 18.899], [-11.628, 0.018, 18.517], [-1.454, 0.859, 15.722], [0.0, 3.436, 15.722], [-4.362, 0.859, 15.722], [-2.908, 3.436, 15.722], [-7.269, 0.859, 15.722], [-5.815, 3.436, 15.722], [-10.177, 0.859, 15.722], [-8.723, 3.436, 15.722], [-13.085, 0.859, 15.722], [-11.631, 3.436, 15.722], [-1.454, 2.577, 12.822], [0.0, 0.0, 12.822], [-4.362, 2.577, 12.822], [-2.908, 0.0, 12.822], [-7.269, 2.577, 12.822], [-5.815, 0.0, 12.822], [-10.177, 2.577, 12.822], [-8.723, 0.0, 12.822], [-13.085, 2.577, 12.822], [-11.631, 0.0, 12.822], [-1.454, 0.859, 9.93], [0.0, 3.436, 9.93], [-4.362, 0.859, 9.93], [-2.908, 3.436, 9.93], [-7.269, 0.859, 9.93], [-5.815, 3.436, 9.93], [-10.177, 0.859, 9.93], [-8.723, 3.436, 9.93], [-13.085, 0.859, 9.93], [-11.631, 3.436, 9.93], [-1.454, 2.577, 7.0], [0.0, 0.0, 7.0], [-4.362, 2.577, 7.0], [-2.908, 0.0, 7.0], [-7.269, 2.577, 7.0], [-5.815, 0.0, 7.0], [-10.177, 2.577, 7.0], [-8.723, 0.0, 7.0], [-13.085, 2.577, 7.0], [-11.631, 0.0, 7.0]]}, "structure_after_dft": {"cell_A": [[0.0, 5.155, 0.0], [-14.539, 0.0, 0.0], [0.0, 0.0, 34.818]], "symbols": ["Zr", "Zr", "S", "S", "S", "S", "S", "S", "Zr", "Zr", "S", "S", "S", "S", "S", "S", "Zr", "Zr", "S", "S", "S", "S", "S", "S", "Zr", "Zr", "S", "S", "S", "S", "S", "S", "Cd", "Cd", "Cd", "Cd", "Cd", "Cd", "Cd", "Cd", "Cd", "Cd", "Cd", "Cd", "Cd", "Cd", "Cd", "Cd", "Cd", "Cd", "Cd", "Cd", "Cd", "Cd", "Cd", "Cd", "Cd", "Cd", "Cd", "Cd", "Cd", "Cd", "Cd", "Cd", "Cd", "Cd", "Cd", "Cd", "Cd", "Cd", "Cd", "Cd", "Cd", "Cd", "Cd", "Cd", "Cd", "Cd", "Cd", "Cd", "Cd", "Cd"], "positions_A": [[-13.464, 3.837, 26.094], [-11.646, 6.4, 23.343], [-13.48, 5.367, 21.745], [-11.646, 4.874, 27.659], [-13.447, 7.437, 21.73], [-11.646, 7.957, 27.663], [-13.464, 6.414, 25.199], [-11.646, 8.984, 24.214], [-9.829, 3.837, 26.094], [-8.012, 6.413, 23.344], [-9.814, 5.366, 21.745], [-8.011, 4.872, 27.66], [-9.844, 7.436, 21.73], [-8.012, 7.956, 27.661], [-9.829, 6.414, 25.199], [-8.012, 8.991, 24.214], [-6.194, 3.836, 26.093], [-4.377, 6.428, 23.342], [-6.178, 5.39, 21.73], [-4.377, 4.871, 27.662], [-6.211, 7.46, 21.744], [-4.377, 7.955, 27.659], [-6.194, 6.414, 25.198], [-4.377, 8.998, 24.213], [-2.56, 3.836, 26.093], [-0.742, 6.414, 23.344], [-2.574, 5.391, 21.73], [-0.743, 4.872, 27.661], [-2.544, 7.462, 21.745], [-0.742, 7.956, 27.661], [-2.56, 6.414, 25.198], [-0.742, 8.992, 24.214], [-1.451, 2.574, 18.55], [-0.003, -0.002, 18.55], [-4.362, 2.57, 18.487], [-2.911, -0.012, 18.678], [-7.273, 2.575, 18.556], [-5.813, -0.012, 18.672], [-10.18, 2.585, 18.687], [-8.721, -0.002, 18.545], [-13.083, 2.585, 18.684], [-11.631, 0.005, 18.483], [-1.454, 0.859, 15.701], [0.0, 3.436, 15.701], [-4.362, 0.859, 15.701], [-2.908, 3.436, 15.701], [-7.269, 0.859, 15.701], [-5.815, 3.436, 15.701], [-10.177, 0.859, 15.701], [-8.723, 3.436, 15.701], [-13.085, 0.859, 15.701], [-11.631, 3.436, 15.701], [-1.454, 2.577, 12.91], [0.0, 0.0, 12.91], [-4.362, 2.577, 12.91], [-2.908, 0.0, 12.91], [-7.269, 2.577, 12.91], [-5.815, 0.0, 12.91], [-10.177, 2.577, 12.91], [-8.723, 0.0, 12.91], [-13.085, 2.577, 12.91], [-11.631, 0.0, 12.91], [-1.454, 0.859, 10.139], [0.0, 3.436, 10.139], [-4.362, 0.859, 10.139], [-2.908, 3.436, 10.139], [-7.269, 0.859, 10.139], [-5.815, 3.436, 10.139], [-10.177, 0.859, 10.139], [-8.723, 3.436, 10.139], [-13.085, 0.859, 10.139], [-11.631, 3.436, 10.139], [-1.454, 2.577, 7.324], [0.0, 0.0, 7.324], [-4.362, 2.577, 7.324], [-2.908, 0.0, 7.324], [-7.269, 2.577, 7.324], [-5.815, 0.0, 7.324], [-10.177, 2.577, 7.324], [-8.723, 0.0, 7.324], [-13.085, 2.577, 7.324], [-11.631, 0.0, 7.324]]}}], "notes_on_the_results": {"notes": ["in the slab's own method the sheet's conduction edge lies at −0.17 eV from the Fermi level, so with 0.1 eV of smearing electrons enter that band and hold the Fermi level there; the electron barrier uses HSE06's edge with its spin–orbit shift, which lies at +0.21 eV from that one"]}, "run_times": ["starting structure from the learned potential PET-MAD, 2 runs (72 to 82 atoms): 31 to 33 s each on 16 vCPUs (Intel Xeon).", "r²SCAN+rVV10 relaxation in our DFT code, 2 runs (72 to 82 atoms): 1,019 to 1,039 s each on 16 vCPUs (AMD EPYC, Intel Xeon).", "r²SCAN+rVV10 single point in our DFT code, 2 runs (72 to 82 atoms): 91 to 178 s each on 60 vCPUs (AMD EPYC, Intel Xeon).", "r²SCAN+rVV10 single points on the whole and its two parts in our DFT code, 2 runs (72 to 82 atoms): 287 to 453 s each on 16 vCPUs (AMD EPYC)."]}